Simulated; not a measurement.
{"formula": "VMo5Al2", "space_group": "P-4m2", "property": "optical response and colour of a metal", "method": {"name": "r²SCAN", "program": "dft", "known_error": "In our tests on 21 metals, its reflectance near 633 nm missed the measured one by 4 percentage points in the median, but by 19 to 28 in copper, TiN and AuAl₂, and in an earlier test by 38 in VN."}, "notes": ["The spectrum is that of independent particles, without local fields or spin–orbit coupling. The free electrons' damping isn't calculated, but taken as 0.1 eV. The transitions between bands are smeared by 0.1 eV, and their lifetimes, which would smooth peaks and dips, are left out.", "A reflectance is a flat surface's at normal incidence, and the colour is that of its mirror reflection in daylight. They and ε are means over polarisations. The film is free-standing and has that mean ε, and the sunlight is AM1.5G. The sphere is far smaller than the wavelength, and a value for a range is a mean over photon energy.", "The lowest plasmon is taken as the first energy at which ε₁ rises through zero with an ε₂ under 2, or under 5 if that zero is sharp. The strongest peak of energy loss can lie far higher. Over 8 eV ε₁ often grazes zero, so the plasmon can be many eV wide, and another zero could have counted. Its energy hasn't been tested against measurement."], "values": {"unscreened_plasma_energy_of_free_electrons_eV": 3.2, "least_unscreened_plasma_energy_over_polarisations_eV": 3.1, "polarisation_of_plasmon_and_onset": "none, as they are those of the mean ε", "lowest_plasmon_eV": 21.77, "interband_onset_eV": null, "reflectance_percent": {"450 nm": 58, "550 nm": 59, "633 nm": 59, "650 nm": 59}, "permittivity_at_633_nm": {"ε1": 5.5, "ε2": 32}, "interband_ε2": {"0.5 eV": 67, "0.75 eV": 83, "1 eV": 63, "1.25 eV": 51, "1.5 eV": 37, "2 eV": 32, "3 eV": 24, "5 eV": 12}, "colour_CIELAB": {"L*": 81, "a*": 1, "b*": 1, "C*": 1}, "sunlight_absorbed_by_an_opaque_piece_percent": 38, "daylight_through_a_10_nm_film_percent": 14, "width_of_hyperbolic_range_eV": 0.0, "absorption_of_a_small_sphere_in_water_um2_per_um3": {"400 to 700 nm": 9.0, "700 to 1350 nm": 3.3}, "mean_interband_ε2_from_800_to_2500_nm": 62}, "structure": {"cell": {"a": 4.939, "c": 4.878}, "sites": [["V", "1a", 0, 0, 0], ["Mo", "1d", 0, 0, 0.5], ["Mo", "4k", 0.2495, 0.5, 0.2516], ["Al", "2g", 0, 0.5, 0.7554]], "relaxed_in": "r²SCAN", "starting_structure": "a calculated one from the Open Quantum Materials Database"}, "ground_state": {"method": "r²SCAN", "program": "dft", "energy_above_hull_meV_per_atom": 0, "magnetic_order": "none"}, "notes_on_the_results": {"notes": ["The free electrons' plasma energy is 3.20 eV (3.3 across c and 3.1 along c). The mean ε₁ first rises through zero at 0.33 eV, but with an ε₂ of 65 that is too damped to count as a plasmon. The lowest zero that is sharp, or has little loss, is the plasmon at 21.77 eV.", "Up to 8 eV, the mean ε₂ of the transitions between bands has a local peak of 83 at 0.7 eV. It is already over 1 at 0.3 eV, the lowest energy that is looked at, so no onset is given. A clear window, in which it stays under 1 just above the plasmon, is looked for only where the plasmon lies under 5 eV.", "The absorption of a small sphere of it in water has no strong, clear peak between 0.5 and 5 eV, but rises to 40 μm² per μm³ by 5 eV. The sphere's plasmon needs ε₁ near −3.5 and a small ε₂.", "From 2.64 eV to 3.26 eV, ε₁ is negative for one polarisation and positive for another, and that is the widest of several such stretches. But to count as hyperbolic it has to be larger in size than ε₂ in both, and no such range is 0.05 eV wide. Within that stretch it comes nearest at 3.04 eV, where ε is −1.2 + 23i across c and 1.9 + 26i along c."]}, "run_times": {"this_property": ["r²SCAN single point with independent-particle optics (8 atoms, 490 k-points, 67 empty bands, k·p interpolation between the k-points): 6.9 min on 4 vCPUs (AMD EPYC)."]}}